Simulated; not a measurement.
{"formula": "Y2MgInN", "space_group": "P4/mmm", "property": "orbital make-up of the electronic states", "method": {"name": "r²SCAN, with Löwdin's projections of the states", "program": "our DFT code", "known_error": "In our tests on 61 crystals, our DFT code and VASP agreed within 0.05 eV on a centre and 1 point on a share nine times in ten, but another choice of orbitals often changes a share by 10 to 60% of itself, and typically moves a centre by 0.1 eV, or by 0.3 for an early metal's d and 0.7 for a metal's p."}, "notes": ["Our DFT code projects the states on free atoms' orbitals, made orthogonal by Löwdin's method, and our own script averages over energy, so counts and shares are approximate.", "A shell's centre is the mean energy of the middle 80% of its filled states, over all its element's atoms, and its marks are the means around their 10% and 90% points. Its count includes its share of the bonds, so a formally empty shell has one too.", "What a shell has below the lowest energy that is counted, as in the 2s bands of N, O and F, is left out, so its count can be short.", "Energies are from the Fermi level, and states are counted down to −12 eV, or −17 for In 5s. A shell may have gaps between its marks, so its centre is a mean and needn't be a level. Weight in a distant band can pull a mark far out, and the centre too.", "Densities of states are of both spins, and are converged to about 5%, except beside narrow peaks and in dips. Those at the Fermi level are averaged over about 0.1 eV, so beside a steep edge they take in its tail.", "The rest of the states lies in shells that aren't named, such as most elements' outer s, or in no orbital, as between the atoms. Most metals' empty p shells aren't projected on, so their neighbours' counts and shares take in part of that weight.", "The d shell of Y is wide enough to take in part of the neighbours' states, so its weight in the filled states and at the Fermi level can be too high.", "These states are calculated without spin–orbit coupling, which would split In 5p."], "structure": {"cell": {"a": 4.823, "c": 4.391}, "sites": [["Y", "2e", 0, 0.5, 0.5], ["Mg", "1a", 0, 0, 0], ["In", "1c", 0.5, 0.5, 0], ["N", "1b", 0, 0, 0.5]], "relaxed_in": "r²SCAN", "starting_structure": "a calculated one from the Alexandria database"}, "values": {"filled_shells": {"Y 4d": {"electrons_per_atom": 1.9, "centre_eV": -2.49, "lower_mark_eV": -5.3, "upper_mark_eV": -0.6}, "In 5s": {"electrons_per_atom": 1.2, "centre_eV": -5.84, "lower_mark_eV": -6.7, "upper_mark_eV": -3.6}, "In 5p": {"electrons_per_atom": 2.9, "centre_eV": -1.64, "lower_mark_eV": -3.7, "upper_mark_eV": -0.7}, "N 2p": {"electrons_per_atom": 4.4, "centre_eV": -3.81, "lower_mark_eV": -5.0, "upper_mark_eV": -2.3}}, "states_at_the_fermi_level_per_eV_per_atom": 0.065, "mean_states_per_eV_per_atom_in_ranges_from_the_fermi_level": {"−1.5 to 0 eV": 0.43, "−0.3 to 0 eV": 0.11, "0 to 0.3 eV": 0.13, "0 to 1.5 eV": 0.46}, "shares_at_the_fermi_level_percent": {"Y 4d": 82, "In 5p": 12, "N 2p": 2, "the rest": 3}, "states_at_the_fermi_level_per_eV_per_atom_of_its_element": {"Y 4d": 0.13, "In 5s": 0.001, "In 5p": 0.04, "N 2p": 0.007}}, "ground_state": {"method": "r²SCAN", "program": "our DFT code", "energy_above_hull_meV_per_atom": 84, "magnetic_order": "none"}, "notes_on_the_results": {"notes": ["Within 1.5 eV of the Fermi level the density of states, per eV and atom and averaged over about 0.1 eV, is highest (1.11) at +1.45 eV. Within 1.5 eV of the Fermi level it is lowest (0.050) at −0.05 eV."]}, "run_times": {"this_property": ["Our DFT code, r²SCAN single point with density of states (5 atoms, 8×8×8 k-mesh, 2,940-point k-mesh for the density of states): 28 s on 4 vCPUs (AMD EPYC)."]}}